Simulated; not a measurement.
{"formula": "Ta3N5", "space_group": "Cmcm", "property": "a dopant's or impurity's charge states, levels and formation energy", "of": {"defect": "B on Ta's site", "site": ["Ta", "8f", 0, 0.1334, 0.56]}, "series": ["Guests on Ta's site in Ta3N5 (Cmcm)", "B on Ta's site in different crystals"], "results": {"r²SCAN": {"method": {"name": "r²SCAN supercell at one k-point, searched from several starting structures in PBEsol, corrected for its size, and set against HSE06's band edges, with the energies of the states that are stable or nearly so from a larger supercell of 160 atoms", "program": "VASP 6.6.1 for the supercells and the alignment of the band edges, and our DFT code for the host's permittivities, gap in HSE06 and competing phases, with our own scripts for the search, the relaxations and the size correction", "known_error": "As it's run here, against 16 measured levels of s and p elements on a site (12 in Si or Ge), this method was 0.09 eV off on average, or 7% of the gap (34% at worst), where guessing mid-gap is 31% off. That passed our mark. It gave no value for 2 more. The tests of the method as it's run here weren't blind: the calculation, and our rules for which values count, were refined after results on those cases had been seen, though nothing was fitted to them. Formation energies were checked only for 8 interstitial 3d metals in Si, and were 0.43 eV (16%) from measured ones on average, and mostly too low.", "formation_energies": "They are VASP's, all lowered by 0.12 eV, which is our DFT code's difference from it on single points at a charge of +4, each with its own elements. That is because VASP's PAW files here are lighter."}, "values": {"host_band_gap_in_HSE06_eV": 2.27, "stable_charges": [4, -2], "further_charges_may_be_stable": true, "transition_levels": [{"charges": "+4/-2", "above_valence_band_eV": 1.16, "below_conduction_band_eV": 1.11}], "formation_energy_with_fermi_level_at_valence_band_top_eV": {"+4": -0.24, "+2": 2.68, "-2": 6.72}, "formation_energy_with_fermi_level_in_mid_gap_eV": 4.3, "growth_for_these_energies": {"chemical_potentials_from_elements_at_0_K_eV": {"B": -1.76, "Ta": -1.74}, "in_equilibrium_with": ["solid Ta₃N₄ (structure from our own calculations)", "solid BN from the Materials Project"]}}, "bader_charges": {"method": "Bader's partition of r²SCAN's density in our DFT code, on VASP's structures and spins, in units of e. They are usually much smaller than formal charges.", "by_the_cell's_charge": {"+4": {"guest": 2.27, "atom_that_it_replaces": 2.69, "nearest_neighbours": [{"element": "N", "count": 3, "mean_charge": -1.85, "in_the_perfect_crystal": -1.63}]}, "−2": {"guest": 2.27, "atom_that_it_replaces": 2.69, "nearest_neighbours": [{"element": "N", "count": 3, "mean_charge": -1.84, "in_the_perfect_crystal": -1.59}]}}}, "second_code": {"method": "Our DFT code repeated the stable states in r²SCAN as single points on VASP's structures and spins, with its own PAW files and its own energies of the elements. It then searched each for a lower electronic state, with the spin free and the atoms held. The structures, the band edges, any change in a larger supercell and any hydrogen-like estimate are taken from the first calculation, so those aren't checked.", "formation_energy_from_the_elements_in_mid_gap": {"VASP_eV": 4.39, "dft_eV": 4.28, "difference_as_percent": -2.6}, "search_by_charge": {"+4": "It found no state more than 0.05 eV lower.", "−2": "It found no state more than 0.05 eV lower."}}}, "HSE06": {"method": {"name": "HSE06 supercell at one k-point, with the atoms relaxed from where r²SCAN left them after a search in PBEsol, and corrected for its size, with r²SCAN's changes of energy in a larger supercell of 160 atoms", "program": "Our DFT code, after the semilocal runs in VASP 6.6.1, with our own scripts for the search, the relaxations and the size correction", "known_error": "As it's run here, against 18 measured levels of s and p elements on a site (13 in Si or Ge), this method was 0.08 eV off on average, or 9% of the gap (36% at worst), and mostly too high, where guessing mid-gap is 32% off. That passed our mark. The tests of the method as it's run here weren't blind: the calculation, and our rules for which values count, were refined after results on those cases had been seen, though nothing was fitted to them."}, "values": {"host_band_gap_eV": 2.27, "stable_charges": null, "transition_levels": [{"charges": "+4/-2", "above_valence_band_eV": null, "below_conduction_band_eV": null}]}}, "DD-RSH-CAM": {"method": {"name": "DD-RSH-CAM supercell at one k-point, with the atoms relaxed from where r²SCAN left them after a search in PBEsol, and corrected for its size, with r²SCAN's changes of energy in a larger supercell of 160 atoms", "program": "Our DFT code, after the semilocal runs in VASP 6.6.1, with our own scripts for the search, the relaxations and the size correction", "known_error": "As it's run here, against 16 measured levels of s and p elements on a site (13 in Si or Ge), this method was 0.10 eV off on average, or 10% of the gap (42% at worst), and mostly too high, where guessing mid-gap is 31% off. That passed our mark. It gave no value for 2 more. The tests of the method as it's run here weren't blind: the calculation, and our rules for which values count, were refined after results on those cases had been seen, though nothing was fitted to them."}, "values": {"host_band_gap_eV": 2.31, "stable_charges": null, "transition_levels": [{"charges": "+4/-2", "above_valence_band_eV": null, "below_conduction_band_eV": null}]}}}, "agreement": "This defect has settled charges or levels only in r²SCAN, so no other functional confirms them.", "formation_energy_from_the_elements_in_mid_gap": {"about": "The guest comes from its element at 0 K, and any atom that it replaces returns to its own, so no compound limits their chemical potentials. The Fermi level is in the middle of HSE06's gap, and each method has its own lowest charge there. The elements have r²SCAN's structures and magnetic orders in each method, but for weak moments and moves worth under 0.05 eV, and any change that r²SCAN found in a larger supercell is added in each. Unless it's noted otherwise, the r²SCAN and rev-vdW-DF2 values are VASP's, shifted by our DFT code's difference from it on single points in r²SCAN. The HSE06 value comes from the same code and supercells as its levels, with no dispersion forces. The rev-vdW-DF2 value comes from single points in VASP on r²SCAN's structures and spins, at each charge within 0.5 eV of the lowest in r²SCAN. HSE06's and rev-vdW-DF2's formation energies haven't been checked against measurements. The charge in mid-gap is +4 in r²SCAN, −2 in rev-vdW-DF2.", "r²SCAN": {"program": "VASP, shifted towards our DFT code", "charge": 4, "energy_eV": 4.28}, "HSE06": {"no_value": "It isn't settled in this method."}, "rev-vdW-DF2": {"program": "VASP, shifted towards our DFT code", "charge": -2, "energy_eV": 3.9}, "agreement": {"on_the_sign": "they agree", "spread_eV": 0.38, "spread_as_percent_of_the_mean_size": 9}}, "explaining_quantities": {"about": "These are for the first supercell, and the charges that came out stable, except those whose energy is only an estimate. Each functional relaxes from the last one's structure, and stops once it's predicted to gain under 8 meV more (16 in r²SCAN, after its first step), so distances may be a few hundredths of an Å off its own minimum, or still the last one's. One k-point can split bonds that should be equal, by as much as 6% for a soft centre in a narrow gap, and so a splitting of that size doesn't show a real distortion. A guest's move off its site may be false too. Orbitals are Kohn–Sham ones at the supercell's one k-point, which misses the band edges, and count from that functional's own valence-band top with no correction for the cell's charge, so they aren't transition levels. The nearest atoms needn't all be bonded.", "host_band_edges_on_r²SCAN's_structure_with_the_mean_potentials_aligned": {"r²SCAN": {"valence_band_top_eV": 0.0, "conduction_band_bottom_eV": 1.58}, "HSE06": {"valence_band_top_eV": -0.42, "conduction_band_bottom_eV": 1.85}}, "host_static_permittivity_in_r²SCAN_principal_values": [33.6, 38.1, 57.0], "r²SCAN": {"moments_and_shares": "within VASP's atomic spheres", "nearest_atoms_of_the_replaced_atom_Å": {"N": [1.95, 2.03, 2.04, 2.04, 2.23, 2.26]}, "by_charge": {"+4": {"nearest_atoms_Å": {"N": [1.45, 1.46, 1.51, 2.86], "Ta": [2.56, 2.59]}, "guest_off_its_site_Å": 1.05, "largest_move_of_a_host_atom_Å": 1.43, "the_cell's_moment_μB": 0, "highest_filled_orbital": {"eV": -0.31, "percent_on_the_guest": 0}, "lowest_empty_orbital": {"eV": 1.6, "percent_on_the_guest": 0}}, "-2": {"nearest_atoms_Å": {"N": [1.47, 1.49, 1.5, 3.02, 3.11], "Ta": [2.5]}, "guest_off_its_site_Å": 1.03, "largest_move_of_a_host_atom_Å": 0.4, "the_cell's_moment_μB": 0, "highest_filled_orbital": {"eV": -0.2, "percent_on_the_guest": 0}, "lowest_empty_orbital": {"eV": 2.12, "percent_on_the_guest": 0}}}}, "HSE06": {"moments_and_shares": "Hirshfeld's and Voronoi's, in our DFT code", "nearest_atoms_of_the_replaced_atom_Å": {"N": [1.95, 2.03, 2.04, 2.04, 2.23, 2.25]}, "by_charge": {"+4": {"is_settled": false, "nearest_atoms_Å": {"N": [1.45, 1.46, 1.5, 2.84], "Ta": [2.55, 2.57]}, "guest_off_its_site_Å": 1.07, "largest_move_of_a_host_atom_Å": 1.41, "the_cell's_moment_μB": 0, "highest_filled_orbital": {"eV": -0.32, "percent_on_the_guest": 0}, "lowest_empty_orbital": {"eV": 2.61, "percent_on_the_guest": 1}}, "-2": {"is_settled": false, "nearest_atoms_Å": {"N": [1.47, 1.48, 1.5, 3.03], "Ta": [2.49, 3.11]}, "guest_off_its_site_Å": 1.04, "largest_move_of_a_host_atom_Å": 0.39, "the_cell's_moment_μB": 0, "highest_filled_orbital": {"eV": -0.2, "percent_on_the_guest": 0}, "lowest_empty_orbital": {"eV": 2.85, "percent_on_the_guest": 0}}}}, "DD-RSH-CAM": {"moments_and_shares": "Hirshfeld's and Voronoi's, in our DFT code", "nearest_atoms_of_the_replaced_atom_Å": {"N": [1.95, 2.03, 2.04, 2.04, 2.23, 2.25]}, "by_charge": {"+4": {"is_settled": false, "nearest_atoms_Å": {"N": [1.45, 1.46, 1.5, 2.84], "Ta": [2.55, 2.58]}, "guest_off_its_site_Å": 1.07, "largest_move_of_a_host_atom_Å": 1.42, "the_cell's_moment_μB": 0, "highest_filled_orbital": {"eV": -0.32, "percent_on_the_guest": 0}, "lowest_empty_orbital": {"eV": 2.67, "percent_on_the_guest": 1}}, "-2": {"is_settled": false, "nearest_atoms_Å": {"N": [1.46, 1.48, 1.5, 3.03], "Ta": [2.49, 3.11]}, "guest_off_its_site_Å": 1.04, "largest_move_of_a_host_atom_Å": 0.4, "the_cell's_moment_μB": 0, "highest_filled_orbital": {"eV": -0.2, "percent_on_the_guest": 1}, "lowest_empty_orbital": {"eV": 2.88, "percent_on_the_guest": 0}}}}}, "structure": {"host": {"relaxed_in": "r²SCAN", "relaxed_by": "our DFT code", "cell": {"a": 3.872, "b": 10.262, "c": 10.298}, "sites": [["Ta", "4c", 0, 0.1966, 0.25], ["Ta", "8f", 0, 0.1334, 0.56], ["N", "4c", 0, 0.763, 0.25], ["N", "8f", 0, 0.047, 0.1187], ["N", "8f", 0, 0.3079, 0.0741]], "starting_structure": "a measured one from the Crystallography Open Database"}, "defect_in_r²SCAN": {"supercell_vectors_Å": [[0.0, -10.262, 0.0], [0.0, 0.0, 10.298], [-9.681, -5.131, 0.0]], "the_16_nearest_atoms_from_the_guest_by_charge_Å": {"+4": [["N", -0.39, -1.14, -0.82], ["N", 1.16, 0.24, 0.85], ["N", -0.67, 1.28, -0.45], ["Ta", 1.29, 2.16, -0.48], ["Ta", -0.65, 0.31, -2.48], ["N", -1.61, -1.77, 1.55], ["N", 1.25, 1.07, -2.41], ["N", -2.42, -1.01, 1.44], ["N", -0.73, 0.94, 2.86], ["Ta", -0.59, -3.07, -0.68], ["Ta", 3.16, -0.3, 0.79], ["Ta", 1.18, 1.47, 2.68], ["Ta", -2.51, 2.19, -0.54], ["N", 1.19, 3.02, 1.36], ["N", 3.17, 1.5, -0.58], ["N", 3.28, -1.18, -1.08]], "-2": [["N", -0.41, -1.17, 0.79], ["N", -0.51, -0.17, -1.39], ["N", 1.02, 1.04, 0.36], ["Ta", -0.77, -2.13, -1.05], ["N", -0.8, 2.6, -1.33], ["N", -2.78, 1.33, 0.37], ["Ta", 3.04, 0.61, 0.24], ["N", -0.8, 1.82, 2.39], ["N", 1.16, -2.78, -1.19], ["Ta", -0.8, 1.25, -2.89], ["Ta", 1.07, 2.32, 2.17], ["Ta", 1.09, 3.0, -1.03], ["N", 3.09, -1.25, 0.82], ["Ta", -0.74, -2.63, 2.12], ["N", 3.06, -0.29, -1.63], ["N", 1.17, 1.93, -2.99]]}}}, "notes": {"on all the methods": ["Charges from +4 to −2 were calculated, in a supercell of 80 atoms whose images lie 10.3 Å apart. There, at one mean-value k-point, away from Γ, VASP relaxed 138 defect structures with PBEsol, and then, with r²SCAN, the best at each charge that the defect held. A relaxation stops, often at its first step in the second functional, once it is predicted to gain under 4 meV more in the first or 8 meV in the second (16 after its first step), and that gain is counted. One that runs out of steps may have up to 50 meV left. The size correction (after Kumagai and Oba) uses a static permittivity of 34 to 57 by axis. Of the structures in PBEsol, 36 began from random distortions on the reported site, at charges of +4, +3 and −2, and eleven of these came to no usable end. Where PBEsol left other forms near the best there, the lowest few were relaxed in r²SCAN too. Last, six in PBEsol began from the best structure of a nearby charge. That stage found no clearly lower state that is counted. Each of two sites of Ta had its own search through the charges. The numbers here are for the site Ta2, on which the defect costs least in r²SCAN, to within 0.05 eV, at a charge of +4.", "The levels on the other site are only for information, and are from r²SCAN's energies in the first supercell, counted from HSE06's valence-band top. On Ta1 it costs 0.33 eV more in mid-gap, and has (+4/−2) at 0.99 eV.", "This B has no valence electron left to give once the defect's charge is −2, so at +4 the further holes are on the host's atoms.", "Only the nearest neighbours are listed, so longer bonds may be left out.", "An element's sites are numbered in the order in which the structure lists them.", "Every value leaves out spin–orbit coupling, which in r²SCAN hardly changes the host's gap.", "The host was relaxed with its symmetry kept. On a coarser k-mesh that both codes took, VASP's gap with the supercell's PAW files differs from our DFT code's in HSE06 by −0.074 eV (−3.2%), and in DD-RSH-CAM by −0.147 eV (−6.4%). The conduction-band bottom is set by our DFT code's gap, so depths below it from VASP's cells would change by as much against VASP's own.", "DD-RSH-CAM's share of exact exchange comes from the electronic permittivity in r²SCAN, and wasn't made self-consistent. Fitted to the screening in the random-phase approximation on r²SCAN's bands, its inverse range is 1.43 Å⁻¹.", "The search can still miss a lower structure. In 91 settled defects of a random sample, twelve further random starting structures at each charge that they held lowered the least energy at some Fermi level by over 0.1 eV in 11, in r²SCAN's first supercell. The median of those falls was 0.4 eV (17% of the gap), and the largest 1.9 eV. Counting unstable charges too, 27 of 424 states fell by over 0.1 eV. This record's values include no such further random structures.", "To scale any error here, 0.1 eV is 4.4% of this crystal's gap in HSE06. The tests and other runs of ours that the methods' notes cite mostly used earlier builds of the programs."], "on r²SCAN": ["Aligned by the mean electrostatic potential, HSE06's valence-band top lies 0.42 eV below r²SCAN's, and its conduction-band bottom 0.26 eV above r²SCAN's, whose gap is 1.58 eV with the supercell's settings. Unless it is said below, a deep level stays put while those edges move, so its depth changes by that edge's shift.", "With r²SCAN, VASP also relaxed the states that are stable or nearly so in a larger supercell, of 160 atoms whose images lie 12.9 Å apart, and corrected them likewise. That changed their energies by +0.20 eV at +4, +0.13 eV at +3, +0.16 eV at +3 with the electron trapped, +0.08 eV at +2, +0.01 eV at +1, +0.01 eV at 0 and +0.04 eV at −2. The results include those changes, while the structures and the relaxation that follows a capture are the first cell's. Any other charge takes the change of the nearest one that was repeated without a trapped carrier. Counting from the valence-band top, the first cell alone gave (+4/−2) unsettled at 1.19 eV. A still larger cell might move the formation energy by up to as much again, either way.", "The level (+4/−2) is where those two charges cross, but the charge −1 may be stable between them, since its hole might trap itself in so polar a crystal, and no distortion that would trap it was calculated. Whatever that state's energy, the charges 0 and −2 cross 0.53 eV above the valence-band top and 1.74 eV below the conduction-band bottom. The charge of +4 may not be stable at all, since the state at a charge of −1 may lie lower.", "At a charge of −2, it has 3 N at 1.47 to 1.50 Å, where Ta had 6 N at 1.95 to 2.26 Å (of which 3 N are now 3.02 to 3.11 Å away), and lies 1.0 Å off the site. At a charge of +4, it has 3 N at 1.45 to 1.51 Å, where Ta had 6 N at 1.95 to 2.26 Å (of which 3 N are now 2.86 to 3.10 Å away), and lies 1.1 Å off the site, and one N atom has moved 1.4 Å off its site, and two N have formed a bond of 1.12 Å.", "At a charge of +2 it or the atoms near it can rearrange, but the best such structure that was found misses being stable by 0.60 eV where it comes nearest: it has 4 N at 1.54 to 1.59 Å, where Ta had 6 N at 1.95 to 2.26 Å (of which 2 N are now 2.41 to 2.95 Å away), and lies 0.8 Å off the site, and one N atom has moved 1.7 Å towards the defect's site, and two N have formed a bond of 1.26 Å.", "By these energies the crystal can't form from N₂ at 1000 K and 1 bar (−1.03 eV for N), so the growth that needs the least of that gas is taken, whether or not it is the best.", "The following capture's numbers are only for information, and aren't settled, since one of its two states is never stable. At a charge of +3 the defect can capture a hole from the valence-band top, which frees 1.36 eV. The atoms then move, by 2.3 amu^½ Å in mass-weighted distance, and give 0.59 eV to phonons, so the emission peaks at 0.77 eV. Of that relaxation, 0.13 eV is the correction for the cell's size, mostly for the ions' polarisation beyond it. The motion and its forces are only those within the cell. By the forces that set off that motion, the phonons' mean energy is 130 meV, and so the Huang–Rhys factor is 4.5. That makes the band 0.65 eV wide at half its height in the cold, and 0.65 eV at 300 K. The two states' parabolas cross 0.25 eV up, which is the classical barrier to capture without light. Any error in HSE06's gap passes into these energies. This capture is at the level (+4/+3), 1.36 eV above the valence-band top and 0.92 eV below the conduction-band bottom. That isn't among the levels above, since the state at a charge of +3 misses being stable by 0.19 eV where it comes nearest. In that state the electron traps itself. 35% of its orbital is on one N, with 26% on another N and 13% in all on two Ta nearby. The first N's bond to Ta, of 2.51 Å, lengthens by 0.08 Å.", "These further numbers aren't settled. By r²SCAN's own states, at +4, +3, +2, +1, 0 and −2, without the trapped one, (+4/−2) lies 1.11 eV below the conduction-band bottom. With a calculated band mass of 0.58 free-electron masses, a hydrogen-like model would bind the hole at a charge of −1 by roughly 0.018 eV.", "With the Fermi level at the valence-band top, the formation energy is 1.11 eV at a charge of +3, 4.29 eV at +1 and 5.66 eV at 0. By these runs those charges are never stable.", "With the Fermi level less than 0.06 eV above the valence-band top its energy is below zero, so it would form until it had pushed the Fermi level back.", "The chemical potentials rest on energies at 0 K in r²SCAN, by our DFT code, of the elements, the host and any competing phases, each relaxed within its symmetry and searched for lower magnetic states in small cells. Those phases were picked from lists of known and predicted crystals by earlier calculations and learned potentials' estimates, so one may have been missed. Unmeasured cells that seem to be only the host with a little of the guest weren't counted.", "The potentials depend on a compound of which our lists have no measured structure. If it isn't really so stable, the defect would usually cost less."], "on HSE06": ["Our DFT code then relaxed the perfect cell and seven of the defect's structures in HSE06, on the same lattice. The perfect cell's atoms moved by up to 0.01 Å, which gained 0.03 eV, and the defect's structures were given the same moves beforehand. The valence-band top and the gap of 2.27 eV are HSE06's by our DFT code for the crystal's own cell, whose atoms were relaxed likewise, but on a k-mesh and with its symmetry kept. That hardly changed the gap.", "At each structure's end our DFT code searched for a lower electronic state, with the net spin free. The atoms were held in that search, so it can miss a state that is lower only once they have moved. For the states that count it found none more than 0.03 eV lower.", "With r²SCAN, VASP also relaxed the states that are stable or nearly so in a larger supercell, of 160 atoms whose images lie 12.9 Å apart, and corrected them likewise. That changed their energies by +0.20 eV at +4, +0.16 eV at +3, +0.08 eV at +2, +0.01 eV at +1, +0.01 eV at 0 and +0.04 eV at −2. HSE06 wasn't run in that cell, and its energies at those charges are given the same changes. Any other charge takes the change of the nearest one that was repeated without a trapped carrier. Where its own electron is spread and not trapped, that state takes the change of the one without it.", "As the Fermi level rises through the gap, the defect's charge seems to go from +4 to −2. (+4/−2) isn't settled: at a charge of −1, its hole might trap itself in so polar a crystal, and no distortion that would trap it was calculated. Whatever that state's energy, the charges 0 and −2 cross 0.74 eV above the valence-band top and 1.54 eV below the conduction-band bottom. The charge of +4 may not be stable at all, since the state at a charge of −1 may lie lower.", "Counting from the valence-band top, the study from r²SCAN's energies, in the same gap, has (+4/−2) unsettled at 1.16 eV.", "At a charge of −2, it has 3 N at 1.47 to 1.50 Å, where Ta had 6 N at 1.95 to 2.25 Å (of which 3 N are now 3.03 to 3.15 Å away), and lies 1.0 Å off the site. At a charge of +4, it has 3 N at 1.45 to 1.50 Å, where Ta had 6 N at 1.95 to 2.25 Å (of which 3 N are now 2.84 to 3.14 Å away), and lies 1.1 Å off the site, and one N atom has moved 1.4 Å off its site, and two N have formed a bond of 1.09 Å.", "At a charge of +2 it can rearrange, but the best such structure that was found misses being stable by 0.68 eV where it comes nearest: it has 4 N at 1.55 to 1.59 Å, where Ta had 6 N at 1.95 to 2.25 Å (of which 2 N are now 2.40 to 2.99 Å away), and lies 0.8 Å off the site, and one N atom has moved 1.8 Å towards the defect's site, and two N have formed a bond of 1.25 Å.", "The defect's own relaxation in HSE06 gained 0.12 eV at +4, 0.05 eV at +3, 0.05 eV at +2, 0.03 eV at +1, 0.02 eV at 0 and 0.01 eV at −2.", "The following capture's numbers are only for information, and aren't settled, since one of its two states isn't counted as stable. At a charge of +3 the defect can capture a hole from the valence-band top, which frees 1.77 eV. The atoms then move, by 3.0 amu^½ Å in mass-weighted distance, and give 0.93 eV to phonons, so the emission peaks at 0.83 eV. Of that relaxation, 0.16 eV is the correction for the cell's size, mostly for the ions' polarisation beyond it. The motion and its forces are only those within the cell. By the forces that set off that motion, the phonons' mean energy is 142 meV, and so the Huang–Rhys factor is 6.6. That makes the band 0.86 eV wide at half its height in the cold, and 0.86 eV at 300 K. The two states' parabolas cross 0.18 eV up, which is the classical barrier to capture without light. Any error in HSE06's gap passes into these energies. This capture is at the level (+4/+3), 1.77 eV above the valence-band top and 0.51 eV below the conduction-band bottom. That isn't among the levels above, since the state at a charge of +3 misses being stable by 0.48 eV where it comes nearest. In that state, with one unpaired electron and 61% of the atoms' spin on two N, it has 3 N at 1.45 to 1.50 Å, where Ta had 6 N at 1.95 to 2.25 Å (of which 3 N are now 2.93 to 3.14 Å away), and lies 1.1 Å off the site, and one N atom has moved 1.6 Å off its site, and two N have formed a bond of 1.15 Å.", "These further numbers aren't settled. By HSE06's own states, at +4, +3, +2, +1, 0 and −2, (+4/−2) lies 0.98 eV below the conduction-band bottom."], "on DD-RSH-CAM": ["Our DFT code then relaxed the perfect cell and seven of the defect's structures in DD-RSH-CAM, on the same lattice. The perfect cell's atoms moved by up to 0.01 Å, which gained 0.04 eV, and the defect's structures were given the same moves beforehand. The valence-band top and the gap of 2.31 eV are DD-RSH-CAM's by our DFT code for the crystal's own cell, whose atoms were relaxed likewise, but on a k-mesh and with its symmetry kept. That widened the gap by 0.01 eV. DD-RSH-CAM's share of exact exchange falls from 100% at short range to 11% at long range, which is the inverse of the crystal's electronic permittivity, and is half way between at 0.3 Å. Where a band edge is made of d levels whose shell isn't full, DD-RSH-CAM's gap can be far too wide: by 1 to 3 eV in the monoxides from MnO to NiO (Liu et al., 2020, J. Phys.: Condens. Matter 32, 015502). In our tests it is 0.7 eV too wide in TiO₂, whose shell is empty, and in LiCoO₂, whose cobalt has no moment, it is 6.5 eV where HSE06 gives 4.2.", "At each structure's end our DFT code searched for a lower electronic state, with the net spin free. The atoms were held in that search, so it can miss a state that is lower only once they have moved. For the states that count it found none more than 0.03 eV lower.", "With r²SCAN, VASP also relaxed the states that are stable or nearly so in a larger supercell, of 160 atoms whose images lie 12.9 Å apart, and corrected them likewise. That changed their energies by +0.20 eV at +4, +0.16 eV at +3, +0.08 eV at +2, +0.01 eV at +1, +0.01 eV at 0 and +0.04 eV at −2. DD-RSH-CAM wasn't run in that cell, and its energies at those charges are given the same changes. Any other charge takes the change of the nearest one that was repeated without a trapped carrier. Where its own electron is spread and not trapped, that state takes the change of the one without it.", "As the Fermi level rises through the gap, the defect's charge seems to go from +4 to −2. (+4/−2) isn't settled: at a charge of −1, its hole might trap itself in so polar a crystal, and no distortion that would trap it was calculated. Whatever that state's energy, the charges 0 and −2 cross 0.82 eV above the valence-band top and 1.49 eV below the conduction-band bottom. The charge of +4 may not be stable at all, since the state at a charge of −1 may lie lower.", "Counting from the valence-band top, the study from r²SCAN's energies, in HSE06's gap of 2.3 eV, has (+4/−2) unsettled at 1.16 eV.", "At a charge of −2, it has 3 N at 1.46 to 1.50 Å, where Ta had 6 N at 1.94 to 2.25 Å (of which 3 N are now 3.03 to 3.16 Å away), and lies 1.0 Å off the site. At a charge of +4, it has 3 N at 1.45 to 1.50 Å, where Ta had 6 N at 1.94 to 2.25 Å (of which 3 N are now 2.84 to 3.14 Å away), and lies 1.1 Å off the site, and one N atom has moved 1.4 Å off its site, and two N have formed a bond of 1.08 Å.", "At a charge of +2 it can rearrange, but the best such structure that was found misses being stable by 0.72 eV where it comes nearest: it has 4 N at 1.55 to 1.58 Å, where Ta had 6 N at 1.94 to 2.25 Å (of which 2 N are now 2.40 to 2.99 Å away), and lies 0.8 Å off the site, and one N atom has moved 1.8 Å towards the defect's site, and two N have formed a bond of 1.24 Å.", "The defect's own relaxation in DD-RSH-CAM gained 0.15 eV at +4, 0.07 eV at +3, 0.06 eV at +2, 0.04 eV at +1, 0.02 eV at 0 and 0.02 eV at −2.", "The following capture's numbers are only for information, and aren't settled, since one of its two states isn't counted as stable. At a charge of +3 the defect can capture a hole from the valence-band top, which frees 1.85 eV. The atoms then move, by 3.0 amu^½ Å in mass-weighted distance, and give 0.92 eV to phonons, so the emission peaks at 0.93 eV. Of that relaxation, 0.13 eV is the correction for the cell's size, mostly for the ions' polarisation beyond it. The motion and its forces are only those within the cell. By the forces that set off that motion, the phonons' mean energy is 142 meV, and so the Huang–Rhys factor is 6.5. That makes the band 0.85 eV wide at half its height in the cold, and 0.85 eV at 300 K. The two states' parabolas cross 0.23 eV up, which is the classical barrier to capture without light. Any error in DD-RSH-CAM's gap passes into these energies. This capture is at the level (+4/+3), 1.85 eV above the valence-band top and 0.46 eV below the conduction-band bottom. That isn't among the levels above, since the state at a charge of +3 misses being stable by 0.47 eV where it comes nearest. In that state, with one unpaired electron and 60% of the atoms' spin on two N, it has 3 N at 1.45 to 1.50 Å, where Ta had 6 N at 1.94 to 2.25 Å (of which 3 N are now 2.94 to 3.14 Å away), and lies 1.1 Å off the site, and one N atom has moved 1.6 Å off its site, and two N have formed a bond of 1.14 Å.", "These further numbers aren't settled. By DD-RSH-CAM's own states, at +4, +3, +2, +1, 0 and −2, (+4/−2) lies 0.93 eV below the conduction-band bottom."]}, "run_times": ["HSE06 single point, with a search for lower states, in our DFT code, 2 runs (80 atoms): 241 to 674 s each on 8 vCPUs (AMD EPYC).", "HSE06 relaxation, with a search for lower states, in our DFT code, 8 runs (80 atoms): 423 to 3,053 s each on 8 vCPUs (AMD EPYC, Intel Xeon).", "HSE06 band edges of the host in our DFT code (16 atoms): 33 s on 16 vCPUs (AMD EPYC).", "HSE06 relaxation of the host's own cell in our DFT code (16 atoms): 104 s on 8 vCPUs (AMD EPYC).", "HSE06 band edges of the host in our DFT code (16 atoms): 78 s on 8 vCPUs (AMD EPYC).", "DD-RSH-CAM single point, with a search for lower states, in our DFT code, 2 runs (80 atoms): 435 to 1,244 s each on 8 vCPUs (Intel Xeon).", "DD-RSH-CAM relaxation, with a search for lower states, in our DFT code, 8 runs (80 atoms): 615 to 4,900 s each on 8 vCPUs (AMD EPYC, Intel Xeon).", "DD-RSH-CAM band edges of the host in our DFT code (16 atoms): 43 s on 16 vCPUs (AMD EPYC).", "DD-RSH-CAM relaxation of the host's own cell in our DFT code (16 atoms): 138 s on 8 vCPUs (AMD EPYC).", "DD-RSH-CAM band edges of the host in our DFT code (16 atoms): 245 s on 8 vCPUs (Intel Xeon).", "HSE06 single point of a reference in our DFT code, 2 runs (1 to 12 atoms): 19 to 34 s each on 8 vCPUs (AMD EPYC).", "r²SCAN single point, with a search for lower states, in our DFT code, 3 runs (80 atoms): 95 to 169 s each on 8 vCPUs (AMD EPYC, Intel Xeon).", "r²SCAN single point of a reference in our DFT code, 2 runs (1 to 12 atoms): 3 to 5 s each on 8 vCPUs (AMD EPYC)."]}